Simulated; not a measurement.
{"step": "HN(CH3)2* → CH3NHCH2* + H*", "face": "Ru(0001)", "about": "Part of a network of reactions for the thermal atomic layer deposition of Ru on itself. The slab was cut from the crystal at rev-vdW-DF2's lattice (a = 2.711, c = 4.276 Å), and is 6.4 Å thick, with its lowest 50% of atoms held. In rev-vdW-DF2's tests of this slab with Cl, CO and an adatom, a finer k-mesh than the energies' moved an energy of adsorption by up to 0.01 eV (0.5%), a wider cell (where the site was the same) by 0.01 eV (0.6%), and more held layers by 0.07 eV (3.3%), where the percentages are of those energies' mean size.", "method": "Plane-wave PAW DFT in our DFT code. rev-vdW-DF2 made the structures and vibrations, from starts that learned potentials proposed, and r²SCAN+rVV10, optB88-vdW and RPBE are single points on those structures. optB88-vdW is close kin to rev-vdW-DF2, so their agreement shows little, and RPBE has no dispersion, so it binds large fragments too weakly. A star marks what is adsorbed. Each fragment is alone in its cell on a clean face, where a film that grows is crowded and rough. Energies are electronic, with no zero-point energy unless they say so. The slab is Ru64, with its lowest 32 atoms held, in a cell of 1.02 nm² by 25 Å, with a dipole correction. Its k-mesh is 2×2 shifted for structures and 3×3 shifted for energies, which are extrapolated from a Gaussian smearing of 0.2 eV. Each energy had a search for lower electronic states. rev-vdW-DF2's also tested for a magnet, and the other methods have spin only where it found one. Wavenumbers are with the slab held still, so by the reduced mass the stretch of a bond to one of its atoms is too low, by up to about half where that atom is much the lighter. Reactants and products are each at their lowest found, and apart, from runs that aren't among those timed here. Free molecules and solids were relaxed in rev-vdW-DF2 too, in cells and meshes of their own, and each method has one cutoff for them and the slab. Atoms count as bonded within 1.22 times the sum of their covalent radii plus 0.1 Å, and hollows of different stacking aren't told apart.", "search": "The learned potential PET-MAD began 18 scans and 40 guesses with the bonds half made, and refined the lowest, which it also tried at 24 other places. Another learned potential climbed from 32 copies of the lowest tops. DFT tried 2 of the lowest paths, and a lower one may exist. Moves between sites and conformers are taken to be faster than the step. One calculator jumped between all these structures, which is the likely cause of any warning on its trajectory's energy.", "known_errors": ["Against 15 barriers of small molecules on Ru, Rh, Ir and NiAl, derived from measurements (three are those of functionals that match molecular beams, one of them RPBE), the mean absolute error was 0.41 eV (46% of the mean size) in rev-vdW-DF2, 0.50 (55%) in r²SCAN+rVV10, 0.35 (39%) in optB88-vdW and 0.16 (18%) in RPBE. On average rev-vdW-DF2 put the 7 from the gas 0.56 eV (77%) too low, the 5 splittings on the surface 0.29 eV (31%) too low and the 3 recombinations 0.28 eV (22%) too high. In rev-vdW-DF2, 29 differences between them of over 0.2 eV (0.87 on average) were 58% off, and 86% had the right sign. So rev-vdW-DF2 missed our pass mark (0.2 eV and 25%, with differences under 50% off and 85% right in sign). RPBE met it. Trends between faces are barely tested. No measured case had a halogen, a precursor or a large ligand, or was on Mo or a silicide.", "A random 162 steps were searched again on PET-MAD alone, about three times as hard and from another seed. In rev-vdW-DF2 its top was over 0.1 eV lower (about 14% of a typical barrier) in 24, and that much higher in 11. Only 10 of the lower ones were converged saddles that lead to the products, and those were at most 0.5 eV lower.", "As a test of the program alone, VASP made r²SCAN+rVV10 single points on the same structures for 1099 steps of smaller fragments without spin. Its barriers differed from our DFT code's by a mean 0.004 eV (0.6% of their mean size), and by at most 0.03."], "outcome": "The top is a saddle that was converged on DFT's forces, with a negative curvature along its mode. DFT relaxations from its two sides gave the structures before and after it. Those could stop at 0.05 eV/Å, so either may be a shelf and no true minimum.", "top_above_the_reactants_eV": {"rev-vdW-DF2": 0.64, "r²SCAN+rVV10": 0.65, "optB88-vdW": 0.75, "RPBE": 0.79, "range": "0.15 eV, 21% of their mean size (0.11 eV without RPBE)"}, "top_above_the_free_molecule_eV": {"rev-vdW-DF2": -0.78, "r²SCAN+rVV10": -0.96, "optB88-vdW": -0.69, "RPBE": 0.36, "range": "1.32 eV, 189% of their mean size (0.27 eV without RPBE)", "signs": "differ, but only by RPBE's"}, "reaction_energy_eV": {"rev-vdW-DF2": -0.34, "r²SCAN+rVV10": -0.41, "optB88-vdW": -0.18, "RPBE": -0.08, "range": "0.33 eV, 131% of their mean size (0.23 eV without RPBE)", "signs": "agree"}, "rates": {"about": "By transition-state theory, at kT/h over the highest in free energy of the top and the two sides, with no tunnelling, diffusion or count of equivalent paths. Where two fragments meet, a constant is per site, and is to be multiplied by both coverages. The adsorbate's atoms vibrate harmonically on a rigid slab, with imaginary modes and those under 50 cm⁻¹ raised to that, which understates the entropy of what is loosely bound.", "°C": [200, 300, 400], "forward": {"rev-vdW-DF2_zero_point_change_to_the_top_eV": -0.16, "rev-vdW-DF2_prefactor_over_the_top_at_300_°C_per_s": "1.8e+12", "log10_rate_constant_per_s": {"rev-vdW-DF2": [7.2, 8.1, 8.8], "r²SCAN+rVV10": [7.0, 8.0, 8.7], "optB88-vdW": [6.0, 7.1, 7.9], "RPBE": [5.5, 6.7, 7.6], "range": [1.7, 1.4, 1.2], "range_without_RPBE": [1.2, 1.0, 0.9]}}, "backward": {"rev-vdW-DF2_zero_point_change_to_the_top_eV": 0.02, "rev-vdW-DF2_prefactor_over_the_top_at_300_°C_per_s": "2.0e+13", "log10_rate_constant_per_s": {"rev-vdW-DF2": [2.7, 4.6, 5.9], "r²SCAN+rVV10": [1.7, 3.8, 5.3], "optB88-vdW": [3.1, 4.9, 6.2], "RPBE": [3.8, 5.5, 6.7], "range": [2.1, 1.7, 1.4], "range_without_RPBE": [1.4, 1.1, 0.9]}}, "from_the_gas": {"about": "Of an ideal gas that is trapped at every collision, and then either leaves or takes this step, on 15 sites a nm².", "collisions_per_site_and_s_at_10_Pa": [12000.0, 11000.0, 10000.0], "log10_chance_per_collision": {"rev-vdW-DF2": [0.0, 0.0, 0.0], "r²SCAN+rVV10": [0.0, 0.0, 0.0], "optB88-vdW": [0.0, 0.0, 0.0], "RPBE": [-7.7, -7.1, -6.6], "range": [7.7, 7.1, 6.6], "range_without_RPBE": [0.0, 0.0, 0.0]}}}, "in_rev-vdW-DF2": {"apart": {"HN(CH3)2*": "N to 1 Ru", "CH3NHCH2*": "C to 2 Ru; H to 1 Ru; N to 1 Ru", "H*": "H to 3 Ru"}, "along_the_path": {"before": {"eV_against_the_top_on_the_structures_mesh": -0.65, "parting_C7–H9_Å": 1.1, "bonded": "N to 1 Ru"}, "top": {"eV_against_the_top_on_the_structures_mesh": 0.0, "parting_C7–H9_Å": 1.5, "bonded": "N to 1 Ru; C to 1 Ru; H to 1 Ru"}, "after": {"eV_against_the_top_on_the_structures_mesh": -0.98, "parting_C7–H9_Å": 2.78, "bonded": "N to 1 Ru; C to 2 Ru; H to 1 Ru; H to 3 Ru"}}, "at_the_top": {"bonds_to_the_slab_Å": {"N5–Ru(s)": [2.2], "C7–Ru(s)": [2.29], "H9–Ru(s)": [1.71]}, "own_bonds_Å": {"C1–N5": 1.48, "N5–C7": 1.48}, "bader_charge_e": -0.04, "bader_charges_e": {"C1": 0.3, "N5": -0.96, "C7": 0.13}, "work_function_eV": {"clean": 5.3, "with_it": 4.25}, "d_band_centre_of_the_bonded_atoms_when_clean_eV": -1.46, "largest_move_of_a_slab_atom_Å": 0.08, "wavenumbers_cm-1": "1021i 73 114 138 212 254 328 367 441 550 739 873 947 1027 1041 1106 1157 1213 1385 1387 1409 1434 1435 1710 2916 2918 2980 2998 3029 3285", "structure_Å": "C1 0.00 0.00 3.15; H2 0.35 0.19 4.18; H3 -1.07 0.22 3.07; H4 0.16 -1.06 2.90; N5 0.73 0.84 2.18; H6 0.50 1.83 2.36; C7 2.20 0.68 2.26; H8 2.45 -0.38 2.37; H9 2.76 1.77 1.41; H10 2.63 1.22 3.12; Ru(s) 0.23 0.71 0.04; Ru(s) 2.91 0.71 0.08"}}, "notes": ["No barrier was sought between the gas and its adsorbed state."], "run_times": ["a search for a fragment's poses with the learned potential PET-MAD (74 atoms): 443 s on 16 vCPUs (AMD EPYC).", "a search for a step's saddles with the learned potential PET-MAD (74 atoms): 1,040 s on 16 vCPUs (AMD EPYC).", "rev-vdW-DF2 search for a saddle and its ends in our DFT code, with the learned potential PET-MAD choosing the steps (74 atoms): 555 s on 16 vCPUs (AMD EPYC).", "rev-vdW-DF2 relaxation of a slab in our DFT code (64 atoms): 29 s on 16 vCPUs (AMD EPYC).", "rev-vdW-DF2 single point on a slab in our DFT code, with a search for lower electronic states, 3 runs (64 to 74 atoms): 18 to 322 s each on 16 vCPUs (AMD EPYC).", "r²SCAN+rVV10 single point on a slab in our DFT code, with a search for lower electronic states, 2 runs (64 to 74 atoms): 115 to 461 s each on 16 vCPUs (AMD EPYC, Intel Xeon).", "optB88-vdW single point on a slab in our DFT code, with a search for lower electronic states, 2 runs (64 to 74 atoms): 35 to 74 s each on 16 vCPUs (AMD EPYC, Intel Xeon).", "RPBE single point on a slab in our DFT code, with a search for lower electronic states, 2 runs (64 to 74 atoms): 31 to 63 s each on 16 vCPUs (AMD EPYC).", "searches for saddles and their ends with a learned potential, and not DFT (74 atoms): 23 s on one shared H100.", "rev-vdW-DF2 force constants of an adsorbate by finite differences in our DFT code, 2 runs (74 atoms): 348 to 437 s each on 16 vCPUs (AMD EPYC)."]}